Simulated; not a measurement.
{"formula": "Sc4AsP2S", "space_group": "P2/m", "property": "optical response and colour of a metal", "method": {"name": "r²SCAN", "program": "dft", "known_error": "In our tests on 21 metals, its reflectance near 633 nm missed the measured one by 4 percentage points in the median, but by 19 to 28 in copper, TiN and AuAl₂, and in an earlier test by 38 in VN."}, "notes": ["The spectrum is that of independent particles, without local fields or spin–orbit coupling. The free electrons' damping isn't calculated, but taken as 0.1 eV. The transitions between bands are smeared by 0.1 eV, and their lifetimes, which would smooth peaks and dips, are left out.", "A reflectance is a flat surface's at normal incidence, and the colour is that of its mirror reflection in daylight. They and ε are means over polarisations. The film is free-standing and has that mean ε, and the sunlight is AM1.5G. The sphere is far smaller than the wavelength, and a value for a range is a mean over photon energy.", "The lowest plasmon is taken as the first energy at which ε₁ rises through zero with an ε₂ under 2, or under 5 if that zero is sharp. The strongest peak of energy loss can lie far higher. Over 8 eV ε₁ often grazes zero, so the plasmon can be many eV wide, and another zero could have counted. Its energy hasn't been tested against measurement."], "structure": {"cell": {"a": 6.527, "b": 3.769, "c": 6.537, "beta": 109.42}, "sites": [["Sc", "2m", 0.2469, 0, 0.7414], ["Sc", "2n", 0.253, 0.5, 0.2576], ["As", "1a", 0, 0, 0], ["P", "1f", 0, 0.5, 0.5], ["P", "1g", 0.5, 0, 0.5], ["S", "1e", 0.5, 0.5, 0]], "relaxed_in": "r²SCAN", "starting_structure": "a calculated one from the Alexandria database"}, "values": {"unscreened_plasma_energy_of_free_electrons_eV": 3.99, "least_unscreened_plasma_energy_over_polarisations_eV": 3.93, "polarisation_of_plasmon_and_onset": "none, as they are those of the mean ε", "lowest_plasmon_eV": 18.07, "interband_onset_eV": null, "reflectance_percent": {"450 nm": 38, "550 nm": 36, "633 nm": 33, "650 nm": 33}, "permittivity_at_633_nm": {"ε1": 8.4, "ε2": 8.2}, "interband_ε2": {"0.5 eV": 2.9, "0.75 eV": 1.0, "1 eV": 2.3, "1.25 eV": 4.7, "1.5 eV": 7.1, "2 eV": 8.1, "3 eV": 11, "5 eV": 9.3}, "colour_CIELAB": {"L*": 66, "a*": -2, "b*": -2, "C*": 3}, "sunlight_absorbed_by_an_opaque_piece_percent": 61, "daylight_through_a_10_nm_film_percent": 40, "width_of_hyperbolic_range_eV": 0.0, "absorption_of_a_small_sphere_in_water_um2_per_um3": {"400 to 700 nm": 12, "700 to 1350 nm": 9.4}, "mean_interband_ε2_from_800_to_2500_nm": 3.3}, "ground_state": {"method": "r²SCAN", "program": "dft", "energy_above_hull_meV_per_atom": 4, "magnetic_order": "none"}, "notes_on_the_results": {"notes": ["The free electrons' plasma energy is 3.99 eV (4.0 at 11° from a, 4.0 along b and 3.9 at 30° from c). The mean ε₁ first rises through zero at 1.02 eV, but with an ε₂ of 3.9 that is too damped to count as a plasmon. With such a loss a zero counts only if its width is under a fifth of its energy, and this one's width is 0.23 eV, which depends on the assumed damping. The lowest zero that is sharp, or has little loss, is the plasmon at 18.07 eV.", "Up to 8 eV, the mean ε₂ of the transitions between bands has a local peak of 11 at 2.8 eV. It is already over 1 at 0.3 eV, the lowest energy that is looked at, so no onset is given. A clear window, in which it stays under 1 just above the plasmon, is looked for only where the plasmon lies under 5 eV.", "Between 0.5 and 5 eV, a small sphere of it in water absorbs with its most prominent peak at 0.92 eV, where its cross-section for each volume is 25 μm² per μm³ and ε is −3.1 + 3.2i for the polarisation that absorbs most. By 5 eV that cross-section has risen further, to 45. The sphere's plasmon needs ε₁ near −3.5 and a small ε₂.", "From 5.25 eV to 5.72 eV, ε₁ is negative for one polarisation and positive for another, and that is the widest of several such stretches. But to count as hyperbolic it has to be larger in size than ε₂ in both, and no such range is 0.05 eV wide. Within that stretch it comes nearest at 5.64 eV, where ε is −0.48 + 7.6i at 17° from c and 0.25 + 7.8i along b."]}, "run_times": {"this_property": ["r²SCAN single point with independent-particle optics (8 atoms, 384 k-points, 192-point k-mesh for the optics, 104 bands, k·p interpolation between the k-points): 79 s on 4 vCPUs (AMD EPYC)."]}}